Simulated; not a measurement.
{"material": "amorphous SiO₂/largely crystalline HfO₂ with an oxide layer of 75% Ge and 25% Zr", "family": "dipole layers between amorphous silica and largely crystalline hafnia", "design": {"dopant": "Zr", "codopant": "Ge", "share": 75}, "added_cations_1e14_per_cm2": {"Ge": 5.44, "Zr": 1.81}, "method": "Learned potentials made this structure. NEP89 quenched the two films, and PET-MAD relaxed them, and then, with every mass set to 25 u, melted the middle of the stack at 5000 K, held it at 3200 K for 4.5 ps, cooled it to 1400 K in 9 ps and then to 100 K, and relaxed it. r²SCAN at 500 eV (PAW, Γ point, dipole correction) then relaxed it for up to 12 steps, towards 0.12 eV/Å. Atoms tagged 0 stayed where the potentials put them, and those tagged 2 moved as one body. The undoped stacks' and crystalline oxides' values were calculated beforehand in the DFT code, with the same PAW files. A threshold shift is the vacuum step of a blank, which is the same stack with a layer of HfO₂, less this stack's.", "check_against_measurements": "This method missed its check: for six elements, differences between mean shifts were 0.32 V off, where 0.25 was allowed and predicting no change gives 0.44. That supports a large change's direction, and not its size. The other quantities are unchecked. No measured shift was compared for Ge. No measured shift was compared for Zr.", "limits": "There is no silicon channel, gate metal or fixed charge, and the layer was put at the interface by hand. The potentials have no explicit long-range electrostatics. PET-MAD's energies favour large dipoles more than r²SCAN's do, so it probably exaggerates differences between layers. The slab's free faces can set its gap. The melt's height is fixed by an assumed volume for each oxide, which the added thickness mostly repeats.", "note": "This is one small glass. Its step scatters from glass to glass by 0.6 to 1.2 V, depending on the layer, so only the mean of many is a prediction. A state's shares are as the DFT code divides it among the atoms, and another division would give other shares.", "zero_of_the_shifts": "The blank only adds HfO₂ to HfO₂, which should shift nothing, yet its vacuum step lies 0.26 ± 0.05 V from that of the stack with no layer, for an unknown cause. So the zero of these shifts is unsure by about that much, and those from the blank were mostly more negative than the measured ones. This layer's mean shift is negative from the blank and positive from the stack with no layer, so the calculation doesn't show which way it moves a threshold.", "threshold_shift_of_all_cells_V": {"mean": -0.076, "standard_error": 0.07, "cells": 124, "mean_from_the_stack_with_no_layer": 0.179}, "r2SCAN": {"vacuum_step_hafnia_less_silica_eV": -1.065, "slab_gap_eV": 4.026, "highest_filled_state_shares": {"Si": 0.01, "O": 0.95, "Hf": 0.03, "Ge": 0.0, "Zr": 0.01}, "lowest_empty_state_shares": {"Si": 0.03, "O": 0.57, "Hf": 0.12, "Ge": 0.27, "Zr": 0.02}, "threshold_shift_V": -0.8, "largest_force_left_eV_per_angstrom": 0.11, "dopants": {"Ge": {"effective_coordination_number": 4.15, "oxygen_bond_angstrom": 1.775, "share_of_its_oxygens_on_Si": 0.52, "share_of_its_oxygens_on_Hf": 0.33}, "Zr": {"effective_coordination_number": 5.84, "oxygen_bond_angstrom": 2.121, "share_of_its_oxygens_on_Si": 0.08, "share_of_its_oxygens_on_Hf": 0.92}}, "Si_O_Si_bridges": 40, "oxygens_on_one_Si": 16, "O_O_bonds": 0}, "structure_from_the_learned_potentials": {"cell_angstrom": [10.5, 10.5, 29.0], "elements": "Si O O O O Si O Si O O O O O O O O Si O O O O Si Si O Si Si Si Si O O O O O O O O O Si O O O Si Si O O O Si O Si Si Si Si O O Si O O O O O O O Si Si O O Si Si O Si O O O O O O O Hf O O O O O O Hf Hf Hf Hf Hf Hf Hf O O Hf Hf Hf Hf Hf Hf Hf Hf Hf Hf O O O O O Hf O O O Hf O O Hf O O O O O O O O O O O O O Hf O O Hf O O O O O Hf O O O O O O Ge O O Ge O O O O Ge O Ge O O Ge O O Zr O Zr O Ge O O", "tags": "000001100110010111111111100010001000000110111110011101001001010011111110221112121112121112222121111112212212211121221112221222122211222211122112111111111111111111111111", "positions_angstrom": [[9.438, 1.567, 7.237], [3.667, 6.087, 7.396], [10.252, 8.343, 5.616], [7.912, 2.169, 7.39], [0.241, 3.894, 8.518], [9.884, 9.348, 11.602], [4.092, 2.048, 10.772], [0.986, 3.529, 7.145], [6.335, 0.138, 7.151], [6.29, 5.645, 11.561], [5.828, 0.149, 11.223], [3.45, 8.221, 8.92], [4.907, 9.695, 5.259], [1.479, 2.175, 10.311], [9.073, 8.654, 8.116], [2.663, 3.931, 11.769], [2.035, 5.422, 11.79], [6.65, 2.599, 11.492], [1.362, 5.704, 10.283], [4.031, 3.647, 17.872], [0.61, 8.962, 12.554], [6.115, 7.017, 10.704], [6.882, 2.393, 13.081], [5.742, 5.832, 17.076], [10.462, 5.111, 9.568], [6.342, 1.71, 7.506], [2.511, 9.424, 8.33], [1.383, 8.343, 5.82], [8.454, 9.396, 12.368], [2.467, 2.821, 7.267], [5.47, 8.047, 7.2], [5.261, 2.635, 6.69], [5.438, 1.921, 13.675], [9.355, 0.16, 6.456], [1.267, 4.969, 6.47], [10.402, 2.577, 6.381], [9.43, 6.233, 8.856], [3.481, 10.419, 5.671], [10.253, 1.352, 8.631], [1.764, 10.246, 9.469], [5.238, 6.508, 9.45], [2.72, 5.62, 6.15], [2.764, 0.511, 13.868], [9.665, 4.43, 10.825], [6.001, 1.801, 9.082], [2.934, 6.213, 12.859], [2.653, 2.383, 11.385], [7.583, 8.795, 5.871], [6.082, 9.27, 6.336], [5.637, 1.657, 10.625], [0.635, 8.974, 14.17], [8.921, 7.668, 9.362], [2.229, 6.995, 5.386], [10.17, 0.306, 10.969], [9.071, 9.065, 6.527], [2.196, 9.582, 5.101], [9.757, 3.362, 13.266], [1.453, 8.596, 7.426], [3.56, 4.339, 5.483], [7.451, 7.616, 10.025], [3.37, 10.364, 7.312], [9.921, 8.2, 10.485], [4.518, 7.212, 8.209], [3.714, 2.834, 6.17], [7.136, 3.864, 13.755], [8.738, 5.865, 12.846], [10.216, 3.157, 14.82], [9.785, 4.724, 12.404], [1.622, 10.17, 14.595], [0.658, 0.879, 9.845], [3.869, 9.925, 13.326], [3.457, 1.497, 5.24], [0.264, 9.816, 21.872], [3.769, 2.042, 22.081], [1.694, 5.132, 18.785], [6.593, 6.229, 14.586], [5.531, 8.53, 16.417], [7.268, 0.57, 23.461], [3.167, 1.549, 15.038], [7.263, 9.816, 21.874], [5.269, 0.728, 19.37], [5.489, 8.771, 20.137], [2.045, 3.101, 20.303], [5.515, 6.976, 23.892], [5.435, 7.648, 18.293], [3.767, 0.568, 23.46], [7.56, 4.593, 19.802], [5.887, 2.328, 18.14], [0.3, 9.522, 19.627], [2.016, 8.407, 22.357], [9.016, 3.16, 22.377], [9.014, 4.534, 23.846], [2.017, 1.72, 23.896], [7.275, 10.167, 19.714], [5.516, 8.406, 22.357], [10.277, 4.784, 17.507], [0.243, 2.145, 19.822], [3.464, 4.433, 19.699], [9.318, 1.015, 17.031], [1.971, 5.802, 14.725], [3.589, 9.971, 19.747], [7.265, 5.826, 23.471], [3.765, 5.827, 23.471], [7.358, 3.78, 18.009], [9.015, 6.975, 23.892], [5.514, 9.781, 23.824], [1.202, 7.588, 14.673], [2.014, 4.534, 23.846], [5.517, 3.158, 22.378], [5.887, 3.29, 16.157], [5.443, 8.05, 11.759], [1.759, 0.54, 19.595], [0.265, 5.826, 23.47], [3.246, 6.28, 16.356], [3.764, 4.566, 21.892], [0.267, 0.57, 23.46], [9.022, 3.195, 20.331], [8.028, 1.339, 13.437], [9.148, 3.937, 15.841], [0.265, 4.568, 21.89], [5.515, 4.535, 23.845], [7.266, 4.568, 21.891], [2.068, 8.53, 20.247], [0.266, 2.045, 22.081], [9.019, 9.779, 23.825], [2.014, 6.976, 23.89], [3.862, 4.159, 15.054], [3.766, 7.29, 22.075], [0.265, 7.289, 22.073], [9.016, 8.405, 22.357], [8.906, 8.637, 20.225], [0.243, 7.735, 18.572], [2.018, 3.159, 22.377], [9.017, 1.718, 23.899], [7.265, 7.289, 22.074], [7.268, 2.044, 22.082], [7.292, 8.832, 18.235], [5.569, 3.525, 20.022], [8.709, 7.331, 18.575], [5.519, 1.719, 23.899], [2.017, 9.781, 23.825], [5.249, 0.98, 16.42], [7.54, 1.119, 18.213], [3.761, 9.815, 21.872], [1.062, 3.994, 15.097], [4.33, 4.9, 16.601], [3.592, 8.708, 18.199], [10.127, 1.637, 15.307], [7.046, 5.535, 13.096], [7.792, 0.052, 15.791], [3.962, 6.289, 19.073], [2.286, 1.398, 12.606], [6.96, 6.465, 19.31], [4.641, 2.45, 15.145], [0.857, 6.101, 16.621], [5.358, 9.598, 12.52], [0.7, 5.414, 12.776], [6.41, 9.66, 14.009], [8.26, 10.168, 13.977], [9.355, 5.466, 19.188], [9.428, 0.608, 19.897], [7.319, 4.934, 16.011], [9.647, 9.346, 14.72], [2.109, 6.985, 18.11], [8.616, 6.206, 16.874], [6.091, 10.023, 15.879], [10.361, 10.096, 17.681], [10.379, 2.675, 17.928]]}, "structure_after_r2SCAN": {"cell_angstrom": [10.5, 10.5, 29.0], "elements": "Si O O O O Si O Si O O O O O O O O Si O O O O Si Si O Si Si Si Si O O O O O O O O O Si O O O Si Si O O O Si O Si Si Si Si O O Si O O O O O O O Si Si O O Si Si O Si O O O O O O O Hf O O O O O O Hf Hf Hf Hf Hf Hf Hf O O Hf Hf Hf Hf Hf Hf Hf Hf Hf Hf O O O O O Hf O O O Hf O O Hf O O O O O O O O O O O O O Hf O O Hf O O O O O Hf O O O O O O Ge O O Ge O O O O Ge O Ge O O Ge O O Zr O Zr O Ge O O", "tags": "000001100110010111111111100010001000000110111110011101001001010011111110221112121112121112222121111112212212211121221112221222122211222211122112111111111111111111111111", "positions_angstrom": [[9.438, 1.567, 7.237], [3.667, 6.087, 7.396], [10.252, 8.343, 5.616], [7.912, 2.169, 7.39], [0.241, 3.894, 8.518], [9.876, 9.352, 11.61], [4.088, 2.002, 10.795], [0.986, 3.529, 7.145], [6.335, 0.138, 7.151], [6.34, 5.668, 11.558], [5.857, 0.133, 11.218], [3.45, 8.221, 8.92], [4.907, 9.695, 5.259], [1.476, 2.167, 10.327], [9.073, 8.654, 8.116], [2.689, 3.948, 11.725], [2.05, 5.431, 11.772], [6.645, 2.588, 11.484], [1.361, 5.713, 10.272], [4.042, 3.679, 17.889], [0.612, 8.979, 12.555], [6.121, 7.032, 10.702], [6.894, 2.395, 13.072], [5.749, 5.841, 17.098], [10.463, 5.116, 9.567], [6.342, 1.71, 7.506], [2.511, 9.424, 8.33], [1.383, 8.343, 5.82], [8.453, 9.402, 12.383], [2.467, 2.821, 7.267], [5.47, 8.047, 7.2], [5.261, 2.635, 6.69], [5.467, 1.911, 13.691], [9.355, 0.16, 6.456], [1.267, 4.969, 6.47], [10.402, 2.577, 6.381], [9.43, 6.233, 8.856], [3.481, 10.419, 5.671], [10.253, 1.352, 8.631], [1.762, 10.248, 9.467], [5.239, 6.512, 9.453], [2.72, 5.62, 6.15], [2.772, 0.531, 13.882], [9.672, 4.44, 10.829], [5.981, 1.786, 9.078], [2.948, 6.228, 12.838], [2.654, 2.387, 11.395], [7.583, 8.795, 5.871], [6.082, 9.27, 6.336], [5.638, 1.639, 10.626], [0.645, 8.987, 14.17], [8.918, 7.67, 9.363], [2.229, 6.995, 5.386], [10.156, 0.305, 10.965], [9.071, 9.065, 6.527], [2.196, 9.582, 5.101], [9.772, 3.375, 13.275], [1.453, 8.596, 7.426], [3.56, 4.339, 5.483], [7.437, 7.65, 10.001], [3.37, 10.364, 7.312], [9.907, 8.196, 10.499], [4.518, 7.212, 8.209], [3.714, 2.834, 6.17], [7.142, 3.87, 13.73], [8.76, 5.874, 12.864], [10.234, 3.181, 14.83], [9.8, 4.732, 12.408], [1.637, 10.175, 14.6], [0.654, 0.878, 9.85], [3.864, 9.954, 13.295], [3.457, 1.497, 5.24], [0.273, 9.858, 21.893], [3.777, 2.084, 22.101], [1.696, 5.179, 18.796], [6.617, 6.229, 14.603], [5.534, 8.541, 16.436], [7.276, 0.611, 23.482], [3.205, 1.538, 15.063], [7.272, 9.857, 21.895], [5.282, 0.759, 19.395], [5.491, 8.796, 20.154], [2.05, 3.148, 20.32], [5.524, 7.018, 23.913], [5.438, 7.666, 18.316], [3.775, 0.61, 23.481], [7.574, 4.636, 19.822], [5.904, 2.357, 18.172], [0.314, 9.559, 19.646], [2.024, 8.449, 22.378], [9.024, 3.202, 22.397], [9.022, 4.576, 23.867], [2.025, 1.761, 23.917], [7.287, 10.192, 19.732], [5.524, 8.448, 22.377], [10.294, 4.822, 17.538], [0.251, 2.181, 19.854], [3.474, 4.47, 19.714], [9.321, 1.075, 17.056], [1.988, 5.815, 14.714], [3.597, 10.0, 19.765], [7.273, 5.868, 23.492], [3.773, 5.868, 23.492], [7.385, 3.808, 18.039], [9.023, 7.017, 23.913], [5.522, 9.822, 23.844], [1.212, 7.598, 14.668], [2.022, 4.576, 23.866], [5.525, 3.2, 22.398], [5.928, 3.29, 16.18], [5.441, 8.054, 11.764], [1.773, 0.569, 19.626], [0.274, 5.867, 23.491], [3.263, 6.286, 16.357], [3.772, 4.608, 21.912], [0.275, 0.611, 23.481], [9.036, 3.242, 20.352], [8.051, 1.354, 13.436], [9.171, 3.966, 15.85], [0.273, 4.609, 21.911], [5.524, 4.576, 23.866], [7.274, 4.61, 21.911], [2.079, 8.561, 20.268], [0.274, 2.086, 22.102], [9.027, 9.821, 23.846], [2.023, 7.017, 23.911], [3.911, 4.148, 15.059], [3.774, 7.332, 22.096], [0.273, 7.331, 22.094], [9.024, 8.447, 22.378], [8.919, 8.663, 20.238], [0.257, 7.781, 18.566], [2.026, 3.2, 22.398], [9.025, 1.76, 23.919], [7.274, 7.331, 22.095], [7.276, 2.086, 22.103], [7.299, 8.871, 18.247], [5.578, 3.563, 20.046], [8.722, 7.371, 18.585], [5.527, 1.76, 23.92], [2.025, 9.823, 23.846], [5.273, 0.985, 16.449], [7.553, 1.156, 18.244], [3.769, 9.856, 21.893], [1.091, 4.01, 15.088], [4.345, 4.909, 16.603], [3.595, 8.733, 18.218], [10.145, 1.666, 15.328], [7.067, 5.543, 13.106], [7.806, 0.078, 15.798], [3.965, 6.32, 19.094], [2.274, 1.449, 12.649], [6.971, 6.507, 19.332], [4.682, 2.437, 15.17], [0.866, 6.117, 16.614], [5.368, 9.606, 12.527], [0.722, 5.411, 12.766], [6.416, 9.668, 14.022], [8.27, 10.188, 13.987], [9.366, 5.524, 19.214], [9.441, 0.644, 19.936], [7.338, 4.956, 16.038], [9.656, 9.354, 14.719], [2.12, 7.022, 18.106], [8.629, 6.227, 16.899], [6.11, 10.03, 15.896], [10.354, 10.162, 17.715], [10.382, 2.718, 17.962]]}, "run_times": ["melt and quench of 2 cells with the learned potential PET-MAD, 64 runs (168 atoms): 2,061 to 5,232 s each on 4 vCPUs (AMD EPYC, Intel Xeon).", "r²SCAN relaxation, 128 runs (168 atoms): 105 to 713 s each on 16 vCPUs (AMD EPYC, Intel Xeon).", "HSE06 single point, 3 runs (168 atoms): 410 to 518 s each on 16 vCPUs (AMD EPYC)."]}